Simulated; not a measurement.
{"material": "amorphous Y₀.₆Dy₀.₄O₁.₅ on 4H-SiC", "family": "amorphous insulators on GaN and silicon carbide", "design": {"channel": "4H-SiC", "host": "Y", "guest": "Dy", "share": 0.4, "nitrogen": 0}, "what": "one periodic stack of partly crystallised Y₀.₆Dy₀.₄O₁.₅ and 4H-SiC(0001), with two interfaces", "formula": "Dy15Y23C120H24O69Si120", "method": "Quenched from the melt with the learned potential PET-MAD, and partly relaxed in r²SCAN (our DFT code) with the channel's inner planes held. The barriers use this stack's line-up, HSE06 edges for the channel, and dielectric-dependent PBE0 edges for the vibrating glass. The channel is two mirrored halves, whose backs are capped with hydrogen and face each other across a gap.", "check_against_measurements": {"summary": "Barriers for holes were compared with 18 photoemission values from three groups, mostly of simple oxides on GaN. A change of insulator within one group's values was 0.63 eV off, against 1.03 eV for predicting no change, but among the metal oxides alone it was hardly better than predicting no change. Barriers for electrons failed the same check (1.6 eV off, no better than no change), and oxynitrides, the interface's own dipole and the other properties are unchecked.", "properties": {"barrier for holes": {"bar": "missed, with an error in a change of 0.63 eV, where 0.5 was allowed and predicting no change gives 1.03", "least_change_taken_as_resolved": "0.65 eV"}}, "failed": {"barrier for electrons": "an error in a change of 1.63 eV, against a bar of 0.50 and 1.60 for predicting no change"}}, "known_limit": "Against 12 measured cases on GaN and SiC, ten of this method's conduction edges were within about 0.8 eV, as often high as low. MgO's was about 3 eV too low, and that of an oxide of Al and Ti 1.5 eV too high. So a change in the barrier for electrons between insulators was no better than predicting none. Where our DFT code holds a lanthanide's 4f shell in the core, it uses pslibrary's PAW files with an added f projector. That projector was set by agreement with VASP, so a repeat in VASP isn't wholly independent.", "caveats": ["The learned potential treated Dy as Y. DFT has Dy with its 4f shell in the core, so the edges leave out any 4f levels.", "By our own rule, a cell is partly crystallised if its cations' strongest Bragg peak is over half a perfect crystal's. Glassy ones have 0.15 to 0.4 of it, and some lie between.", "The hybrid's gaps of these glasses can miss those of real films by about 2 eV either way. Silica's is 9.9 eV against a measured 8.9 (Afanas'ev and Stesmans, 2000), and MgO's barriers on GaN are 2.3 eV for holes and 0.1 for electrons, against a measured 1.2 and 2.8 (Supardan and colleagues, 2019)."], "caution": "Some of these results are doubtful; see the notes after them.", "quench_ps": 13.8, "partly_crystallised": true, "strongest_bragg_peak_of_the_cations": 0.627, "barriers_ev": {"electrons": -0.553, "holes": 2.912}, "r2scan_gap_at_one_k_point_ev": 2.056, "largest_force_left_ev_angstrom": 0.312, "structure_from_learned_potential": {"lattice_angstrom": [[9.228, 5.328, 0.0], [-9.228, 5.328, 0.0], [0.0, 0.0, 45.152]], "sites_fractional": [["Si", 0.001, 0.5024, 0.6068], ["Si", 0.1638, 0.8345, 0.6068], ["Si", 0.9986, 0.0007, 0.6085], ["Si", 0.1689, 0.3372, 0.607], ["Si", 0.3339, 0.6686, 0.6057], ["Si", 0.3347, 0.1701, 0.6093], ["Si", 0.5027, 0.5021, 0.6079], ["Si", 0.6656, 0.839, 0.6064], ["Si", 0.4981, 0.0015, 0.6072], ["Si", 0.6698, 0.3336, 0.6082], ["Si", 0.832, 0.6718, 0.6062], ["Si", 0.8355, 0.1687, 0.6071], ["C", 0.1667, 0.6688, 0.5929], ["C", 0.3321, 0.0025, 0.5939], ["C", 0.1673, 0.1682, 0.5945], ["C", 0.336, 0.5021, 0.5931], ["C", 0.4983, 0.8363, 0.5925], ["C", 0.5021, 0.3348, 0.5943], ["C", 0.6648, 0.6696, 0.5931], ["C", 0.8351, 0.003, 0.593], ["C", 0.6672, 0.1668, 0.5935], ["C", 0.8336, 0.5026, 0.5936], ["C", 0.9998, 0.8362, 0.5928], ["C", 0.0012, 0.3357, 0.5931], ["Si", 0.1664, 0.667, 0.5511], ["Si", 0.333, 0.0008, 0.5517], ["Si", 0.1667, 0.1666, 0.552], ["Si", 0.334, 0.5001, 0.5513], ["Si", 0.4997, 0.834, 0.551], ["Si", 0.5002, 0.3334, 0.5519], ["Si", 0.666, 0.6669, 0.5513], ["Si", 0.834, 0.0007, 0.5513], ["Si", 0.6666, 0.1665, 0.5515], ["Si", 0.8331, 0.5002, 0.5515], ["Si", 0.0001, 0.8341, 0.5512], ["Si", 0.0001, 0.3335, 0.5513], ["C", 0.1667, 0.5, 0.5373], ["C", 0.3333, 0.8333, 0.5373], ["C", 0.1667, 1.0, 0.5373], ["C", 0.3333, 0.3333, 0.5373], ["C", 0.5, 0.6667, 0.5373], ["C", 0.5, 0.1667, 0.5373], ["C", 0.6667, 0.5, 0.5373], ["C", 0.8333, 0.8333, 0.5373], ["C", 0.6667, 1.0, 0.5373], ["C", 0.8333, 0.3333, 0.5373], ["C", 0.0, 0.6667, 0.5373], ["C", 0.0, 0.1667, 0.5373], ["Si", 0.1667, 0.5, 0.4954], ["Si", 0.3333, 0.8333, 0.4954], ["Si", 0.1667, 1.0, 0.4954], ["Si", 0.3333, 0.3333, 0.4954], ["Si", 0.5, 0.6667, 0.4954], ["Si", 0.5, 0.1667, 0.4954], ["Si", 0.6667, 0.5, 0.4954], ["Si", 0.8333, 0.8333, 0.4954], ["Si", 0.6667, 1.0, 0.4954], ["Si", 0.8333, 0.3333, 0.4954], ["Si", 0.0, 0.6667, 0.4954], ["Si", 0.0, 0.1667, 0.4954], ["C", 0.1667, 0.6667, 0.4814], ["C", 0.3333, 0.0, 0.4814], ["C", 0.1667, 0.1667, 0.4814], ["C", 0.3333, 0.5, 0.4814], ["C", 0.5, 0.8333, 0.4814], ["C", 0.5, 0.3333, 0.4814], ["C", 0.6667, 0.6667, 0.4814], ["C", 0.8333, 0.0, 0.4814], ["C", 0.6667, 0.1667, 0.4814], ["C", 0.8333, 0.5, 0.4814], ["C", 0.0, 0.8333, 0.4814], ["C", 0.0, 0.3333, 0.4814], ["Si", 0.1667, 0.6667, 0.4396], ["Si", 0.3333, 0.0, 0.4396], ["Si", 0.1667, 0.1667, 0.4396], ["Si", 0.3333, 0.5, 0.4396], ["Si", 0.5, 0.8333, 0.4396], ["Si", 0.5, 0.3333, 0.4396], ["Si", 0.6667, 0.6667, 0.4396], ["Si", 0.8333, 0.0, 0.4396], ["Si", 0.6667, 0.1667, 0.4396], ["Si", 0.8333, 0.5, 0.4396], ["Si", 0.0, 0.8333, 0.4396], ["Si", 0.0, 0.3333, 0.4396], ["C", 1.0, 0.5, 0.4258], ["C", 0.1667, 0.8333, 0.4258], ["C", 0.0, 0.0, 0.4258], ["C", 0.1667, 0.3333, 0.4258], ["C", 0.3333, 0.6667, 0.4258], ["C", 0.3333, 0.1667, 0.4258], ["C", 0.5, 0.5, 0.4258], ["C", 0.6667, 0.8333, 0.4258], ["C", 0.5, 1.0, 0.4258], ["C", 0.6667, 0.3333, 0.4258], ["C", 0.8333, 0.6667, 0.4258], ["C", 0.8333, 0.1667, 0.4258], ["Si", 1.0, 0.5, 0.3839], ["Si", 0.1667, 0.8333, 0.3839], ["Si", 0.0, 0.0, 0.3839], ["Si", 0.1667, 0.3333, 0.3839], ["Si", 0.3333, 0.6667, 0.3839], ["Si", 0.3333, 0.1667, 0.3839], ["Si", 0.5, 0.5, 0.3839], ["Si", 0.6667, 0.8333, 0.3839], ["Si", 0.5, 1.0, 0.3839], ["Si", 0.6667, 0.3333, 0.3839], ["Si", 0.8333, 0.6667, 0.3839], ["Si", 0.8333, 0.1667, 0.3839], ["C", 0.1667, 0.6667, 0.3699], ["C", 0.3333, 0.0, 0.3699], ["C", 0.1667, 0.1667, 0.3699], ["C", 0.3333, 0.5, 0.3699], ["C", 0.5, 0.8333, 0.3699], ["C", 0.5, 0.3333, 0.3699], ["C", 0.6667, 0.6667, 0.3699], ["C", 0.8333, 0.0, 0.3699], ["C", 0.6667, 0.1667, 0.3699], ["C", 0.8333, 0.5, 0.3699], ["C", 0.0, 0.8333, 0.3699], ["C", 0.0, 0.3333, 0.3699], ["H", 0.1667, 0.6667, 0.3462], ["H", 0.3333, 0.0, 0.3462], ["H", 0.1667, 0.1667, 0.3462], ["H", 0.3333, 0.5, 0.3462], ["H", 0.5, 0.8333, 0.3462], ["H", 0.5, 0.3333, 0.3462], ["H", 0.6667, 0.6667, 0.3462], ["H", 0.8333, 0.0, 0.3462], ["H", 0.6667, 0.1667, 0.3462], ["H", 0.8333, 0.5, 0.3462], ["H", 0.0, 0.8333, 0.3462], ["H", 0.0, 0.3333, 0.3462], ["Si", 0.0038, 0.5015, 0.9994], ["Si", 0.1673, 0.8368, 0.999], ["Si", 0.9945, 0.9956, 0.0003], ["Si", 0.1694, 0.3294, 0.9998], ["Si", 0.3298, 0.6638, 0.9983], ["Si", 0.3388, 0.1698, 0.9997], ["Si", 0.5018, 0.5058, 0.0001], ["Si", 0.6641, 0.8359, 0.0002], ["Si", 0.5029, 0.0018, 0.9998], ["Si", 0.6709, 0.3337, 0.9986], ["Si", 0.8345, 0.6678, 0.0], ["Si", 0.84, 0.1688, 0.0003], ["C", 0.1673, 0.6691, 0.0132], ["C", 0.3357, 0.0019, 0.0134], ["C", 0.167, 0.1628, 0.0135], ["C", 0.3324, 0.4997, 0.0135], ["C", 0.4957, 0.8316, 0.0135], ["C", 0.5047, 0.337, 0.0132], ["C", 0.6689, 0.6701, 0.014], ["C", 0.8326, 0.0003, 0.0147], ["C", 0.6701, 0.1682, 0.0134], ["C", 0.8353, 0.5, 0.013], ["C", 0.0005, 0.8331, 0.014], ["C", 0.0054, 0.336, 0.0138], ["Si", 0.1669, 0.6672, 0.0553], ["Si", 0.3336, 0.0002, 0.0554], ["Si", 0.1667, 0.1659, 0.0555], ["Si", 0.3329, 0.5002, 0.0555], ["Si", 0.4987, 0.8327, 0.0554], ["Si", 0.5011, 0.334, 0.0553], ["Si", 0.6672, 0.6673, 0.0557], ["Si", 0.8331, 1.0, 0.056], ["Si", 0.6671, 0.167, 0.0554], ["Si", 0.8335, 0.4998, 0.0553], ["Si", 0.0001, 0.8332, 0.0557], ["Si", 0.0012, 0.3341, 0.0556], ["C", 0.1667, 0.5, 0.0696], ["C", 0.3333, 0.8333, 0.0696], ["C", 0.1667, 1.0, 0.0696], ["C", 0.3333, 0.3333, 0.0696], ["C", 0.5, 0.6667, 0.0696], ["C", 0.5, 0.1667, 0.0696], ["C", 0.6667, 0.5, 0.0696], ["C", 0.8333, 0.8333, 0.0696], ["C", 0.6667, 1.0, 0.0696], ["C", 0.8333, 0.3333, 0.0696], ["C", 0.0, 0.6667, 0.0696], ["C", 0.0, 0.1667, 0.0696], ["Si", 0.1667, 0.5, 0.1115], ["Si", 0.3333, 0.8333, 0.1115], ["Si", 0.1667, 1.0, 0.1115], ["Si", 0.3333, 0.3333, 0.1115], ["Si", 0.5, 0.6667, 0.1115], ["Si", 0.5, 0.1667, 0.1115], ["Si", 0.6667, 0.5, 0.1115], ["Si", 0.8333, 0.8333, 0.1115], ["Si", 0.6667, 1.0, 0.1115], ["Si", 0.8333, 0.3333, 0.1115], ["Si", 0.0, 0.6667, 0.1115], ["Si", 0.0, 0.1667, 0.1115], ["C", 0.1667, 0.6667, 0.1255], ["C", 0.3333, 0.0, 0.1255], ["C", 0.1667, 0.1667, 0.1255], ["C", 0.3333, 0.5, 0.1255], ["C", 0.5, 0.8333, 0.1255], ["C", 0.5, 0.3333, 0.1255], ["C", 0.6667, 0.6667, 0.1255], ["C", 0.8333, 0.0, 0.1255], ["C", 0.6667, 0.1667, 0.1255], ["C", 0.8333, 0.5, 0.1255], ["C", 0.0, 0.8333, 0.1255], ["C", 0.0, 0.3333, 0.1255], ["Si", 0.1667, 0.6667, 0.1673], ["Si", 0.3333, 0.0, 0.1673], ["Si", 0.1667, 0.1667, 0.1673], ["Si", 0.3333, 0.5, 0.1673], ["Si", 0.5, 0.8333, 0.1673], ["Si", 0.5, 0.3333, 0.1673], ["Si", 0.6667, 0.6667, 0.1673], ["Si", 0.8333, 0.0, 0.1673], ["Si", 0.6667, 0.1667, 0.1673], ["Si", 0.8333, 0.5, 0.1673], ["Si", 0.0, 0.8333, 0.1673], ["Si", 0.0, 0.3333, 0.1673], ["C", 1.0, 0.5, 0.1811], ["C", 0.1667, 0.8333, 0.1811], ["C", 0.0, 0.0, 0.1811], ["C", 0.1667, 0.3333, 0.1811], ["C", 0.3333, 0.6667, 0.1811], ["C", 0.3333, 0.1667, 0.1811], ["C", 0.5, 0.5, 0.1811], ["C", 0.6667, 0.8333, 0.1811], ["C", 0.5, 1.0, 0.1811], ["C", 0.6667, 0.3333, 0.1811], ["C", 0.8333, 0.6667, 0.1811], ["C", 0.8333, 0.1667, 0.1811], ["Si", 1.0, 0.5, 0.2231], ["Si", 0.1667, 0.8333, 0.2231], ["Si", 0.0, 0.0, 0.2231], ["Si", 0.1667, 0.3333, 0.2231], ["Si", 0.3333, 0.6667, 0.2231], ["Si", 0.3333, 0.1667, 0.2231], ["Si", 0.5, 0.5, 0.2231], ["Si", 0.6667, 0.8333, 0.2231], ["Si", 0.5, 1.0, 0.2231], ["Si", 0.6667, 0.3333, 0.2231], ["Si", 0.8333, 0.6667, 0.2231], ["Si", 0.8333, 0.1667, 0.2231], ["C", 0.1667, 0.6667, 0.237], ["C", 0.3333, 0.0, 0.237], ["C", 0.1667, 0.1667, 0.237], ["C", 0.3333, 0.5, 0.237], ["C", 0.5, 0.8333, 0.237], ["C", 0.5, 0.3333, 0.237], ["C", 0.6667, 0.6667, 0.237], ["C", 0.8333, 0.0, 0.237], ["C", 0.6667, 0.1667, 0.237], ["C", 0.8333, 0.5, 0.237], ["C", 0.0, 0.8333, 0.237], ["C", 0.0, 0.3333, 0.237], ["H", 0.1667, 0.6667, 0.2607], ["H", 0.3333, 0.0, 0.2607], ["H", 0.1667, 0.1667, 0.2607], ["H", 0.3333, 0.5, 0.2607], ["H", 0.5, 0.8333, 0.2607], ["H", 0.5, 0.3333, 0.2607], ["H", 0.6667, 0.6667, 0.2607], ["H", 0.8333, 0.0, 0.2607], ["H", 0.6667, 0.1667, 0.2607], ["H", 0.8333, 0.5, 0.2607], ["H", 0.0, 0.8333, 0.2607], ["H", 0.0, 0.3333, 0.2607], ["O", 0.4911, 0.3972, 0.8457], ["O", 0.3135, 0.6548, 0.9615], ["O", 0.4887, 0.5399, 0.7119], ["Y", 0.3143, 0.3514, 0.7375], ["O", 0.994, 0.9044, 0.9039], ["O", 0.6318, 0.7247, 0.7665], ["O", 0.944, 0.9465, 0.7053], ["O", 0.1712, 0.8464, 0.9626], ["O", 0.7311, 0.82, 0.8559], ["O", 0.3118, 0.5282, 0.8953], ["Y", 0.4563, 0.5262, 0.8019], ["Y", 0.6868, 0.5788, 0.7429], ["O", 0.333, 0.6688, 0.6423], ["O", 0.7508, 0.5809, 0.697], ["Y", 0.9433, 0.0495, 0.8764], ["O", 0.0923, 0.4539, 0.8476], ["Dy", 0.7928, 0.1596, 0.7989], ["Dy", 0.5436, 0.3478, 0.6771], ["O", 0.3385, 0.1738, 0.6459], ["O", 0.5083, 0.3807, 0.7665], ["O", 0.601, 0.8743, 0.6989], ["O", 0.8869, 0.5784, 0.7556], ["Dy", 0.5894, 0.3078, 0.8074], ["O", 0.0933, 0.2357, 0.9028], ["Y", 0.1577, 0.0434, 0.6801], ["Y", 0.7652, 0.8381, 0.8063], ["O", 0.8663, 0.3629, 0.9092], ["O", 0.7069, 0.5765, 0.9103], ["O", 0.1592, 0.3054, 0.7025], ["Y", 0.7028, 0.1411, 0.9331], ["O", 0.1725, 0.3135, 0.9632], ["O", 0.4827, 0.9961, 0.8989], ["Y", 0.1362, 0.6829, 0.7369], ["O", 0.6155, 0.1901, 0.8486], ["O", 0.3496, 0.182, 0.9633], ["Y", 0.7666, 0.8037, 0.6757], ["O", 0.9907, 0.8521, 0.8183], ["O", 0.1372, 0.6963, 0.9031], ["Y", 0.9273, 0.6247, 0.8038], ["O", 0.6447, 0.2006, 0.7704], ["Dy", 0.3317, 0.8368, 0.9359], ["O", 0.9101, 0.0393, 0.7854], ["Y", 0.344, 0.5152, 0.6734], ["O", 0.369, 0.2414, 0.9021], ["Y", 0.3706, 0.865, 0.8022], ["Y", 0.1338, 0.4573, 0.7984], ["Dy", 0.9737, 0.1108, 0.7375], ["O", 0.1713, 0.085, 0.856], ["O", 0.3579, 0.1994, 0.7075], ["Y", 0.6702, 0.0805, 0.6772], ["O", 0.7558, 0.9959, 0.9045], ["O", 0.3718, 0.0878, 0.7997], ["Dy", 0.7892, 0.8153, 0.9346], ["O", 0.8383, 0.6713, 0.9635], ["O", 0.8419, 0.1756, 0.6436], ["Y", 0.0724, 0.8305, 0.8657], ["O", 0.994, 0.9925, 0.6448], ["O", 0.1567, 0.828, 0.6435], ["O", 0.1808, 0.1337, 0.7561], ["O", 0.6143, 0.2188, 0.7079], ["Dy", 0.8669, 0.3625, 0.8605], ["Dy", 0.9579, 0.6381, 0.6734], ["Dy", 0.1599, 0.1192, 0.9355], ["O", 0.1476, 0.6736, 0.789], ["Y", 0.4353, 0.1186, 0.7455], ["O", 0.6996, 0.5904, 0.8096], ["O", 0.2371, 0.3275, 0.8146], ["O", 0.8973, 0.6013, 0.8581], ["O", 0.83, 0.6844, 0.6422], ["Dy", 0.4763, 0.7401, 0.7355], ["O", 0.9887, 0.4984, 0.7056], ["Dy", 0.1553, 0.089, 0.8034], ["O", 0.175, 0.3515, 0.6432], ["Dy", 0.8193, 0.3399, 0.7357], ["O", 0.4907, 0.9965, 0.644], ["O", 0.2907, 0.6559, 0.7044], ["Y", 0.3242, 0.8231, 0.6718], ["O", 0.8367, 0.3896, 0.8119], ["Y", 0.4048, 0.1113, 0.8683], ["O", 0.5081, 0.0061, 0.9632], ["O", 0.6639, 0.854, 0.6419], ["Dy", 0.2734, 0.3373, 0.8673], ["Dy", 0.6884, 0.5961, 0.8626], ["O", 0.6757, 0.3317, 0.9613], ["O", 0.2904, 0.8729, 0.8496], ["Y", 0.2568, 0.6496, 0.8657], ["Y", 0.5287, 0.3817, 0.9363], ["O", 0.8552, 0.1869, 0.7081], ["O", 0.0041, 0.5044, 0.6432], ["O", 0.6592, 0.8437, 0.9646], ["O", 0.5014, 0.5166, 0.9643], ["O", 0.01, 0.5037, 0.9628], ["O", 0.1502, 0.8291, 0.7008], ["O", 0.6752, 0.3262, 0.6444], ["O", 0.3161, 0.5313, 0.7653], ["O", 0.8553, 0.1759, 0.9646], ["Y", 0.625, 0.9714, 0.8624], ["Y", 0.1355, 0.4362, 0.931], ["O", 0.5036, 0.5002, 0.6449], ["O", 0.9794, 0.9829, 0.9639], ["O", 0.8478, 0.1448, 0.8472], ["O", 0.969, 0.3054, 0.7657], ["Y", 0.9165, 0.5778, 0.9288], ["Dy", 0.0058, 0.3372, 0.6745], ["O", 0.3758, 0.6584, 0.8246], ["O", 0.6101, 0.941, 0.8119], ["O", 0.3755, 0.8789, 0.7515]]}, "structure_after_r2scan": {"lattice_angstrom": [[9.228, 5.328, 0.0], [-9.228, 5.328, 0.0], [0.0, 0.0, 45.152]], "sites_fractional": [["Si", 0.0019, 0.4982, 0.6072], ["Si", 0.1634, 0.8339, 0.6074], ["Si", 0.9995, 0.0026, 0.6072], ["Si", 0.1663, 0.3327, 0.6067], ["Si", 0.3339, 0.6669, 0.6058], ["Si", 0.3321, 0.1675, 0.6088], ["Si", 0.5045, 0.5019, 0.6078], ["Si", 0.6679, 0.8376, 0.6066], ["Si", 0.4945, 0.9977, 0.6081], ["Si", 0.6707, 0.3345, 0.6081], ["Si", 0.8339, 0.6708, 0.6065], ["Si", 0.8314, 0.165, 0.6067], ["C", 0.1665, 0.6675, 0.5935], ["C", 0.331, 0.0005, 0.594], ["C", 0.1679, 0.168, 0.5933], ["C", 0.3354, 0.5, 0.5936], ["C", 0.4995, 0.8347, 0.5931], ["C", 0.5017, 0.3338, 0.5945], ["C", 0.6666, 0.6689, 0.5932], ["C", 0.8336, 0.0014, 0.5926], ["C", 0.6639, 0.1648, 0.594], ["C", 0.8357, 0.5022, 0.5938], ["C", 0.9999, 0.8355, 0.593], ["C", 0.9992, 0.332, 0.5931], ["Si", 0.1663, 0.6669, 0.5514], ["Si", 0.3329, 0.0002, 0.5517], ["Si", 0.167, 0.1668, 0.5515], ["Si", 0.334, 0.4997, 0.5514], ["Si", 0.5, 0.8339, 0.5513], ["Si", 0.5001, 0.3332, 0.552], ["Si", 0.6664, 0.6669, 0.5513], ["Si", 0.8335, 0.0003, 0.5511], ["Si", 0.6656, 0.1659, 0.5517], ["Si", 0.8338, 0.5003, 0.5516], ["Si", 0.0002, 0.8338, 0.5513], ["Si", 0.9996, 0.3327, 0.5512], ["C", 0.1667, 0.5, 0.5373], ["C", 0.3333, 0.8333, 0.5373], ["C", 0.1667, 1.0, 0.5373], ["C", 0.3333, 0.3333, 0.5373], ["C", 0.5, 0.6667, 0.5373], ["C", 0.5, 0.1667, 0.5373], ["C", 0.6667, 0.5, 0.5373], ["C", 0.8333, 0.8333, 0.5373], ["C", 0.6667, 1.0, 0.5373], ["C", 0.8333, 0.3333, 0.5373], ["C", 0.0, 0.6667, 0.5373], ["C", 0.0, 0.1667, 0.5373], ["Si", 0.1667, 0.5, 0.4954], ["Si", 0.3333, 0.8333, 0.4954], ["Si", 0.1667, 1.0, 0.4954], ["Si", 0.3333, 0.3333, 0.4954], ["Si", 0.5, 0.6667, 0.4954], ["Si", 0.5, 0.1667, 0.4954], ["Si", 0.6667, 0.5, 0.4954], ["Si", 0.8333, 0.8333, 0.4954], ["Si", 0.6667, 1.0, 0.4954], ["Si", 0.8333, 0.3333, 0.4954], ["Si", 0.0, 0.6667, 0.4954], ["Si", 0.0, 0.1667, 0.4954], ["C", 0.1667, 0.6667, 0.4814], ["C", 0.3333, 0.0, 0.4814], ["C", 0.1667, 0.1667, 0.4814], ["C", 0.3333, 0.5, 0.4814], ["C", 0.5, 0.8333, 0.4814], ["C", 0.5, 0.3333, 0.4814], ["C", 0.6667, 0.6667, 0.4814], ["C", 0.8333, 0.0, 0.4814], ["C", 0.6667, 0.1667, 0.4814], ["C", 0.8333, 0.5, 0.4814], ["C", 0.0, 0.8333, 0.4814], ["C", 0.0, 0.3333, 0.4814], ["Si", 0.1667, 0.6667, 0.4396], ["Si", 0.3333, 0.0, 0.4396], ["Si", 0.1667, 0.1667, 0.4396], ["Si", 0.3333, 0.5, 0.4396], ["Si", 0.5, 0.8333, 0.4396], ["Si", 0.5, 0.3333, 0.4396], ["Si", 0.6667, 0.6667, 0.4396], ["Si", 0.8333, 0.0, 0.4396], ["Si", 0.6667, 0.1667, 0.4396], ["Si", 0.8333, 0.5, 0.4396], ["Si", 0.0, 0.8333, 0.4396], ["Si", 0.0, 0.3333, 0.4396], ["C", 1.0, 0.5, 0.4258], ["C", 0.1667, 0.8333, 0.4258], ["C", 0.0, 0.0, 0.4258], ["C", 0.1667, 0.3333, 0.4258], ["C", 0.3333, 0.6667, 0.4258], ["C", 0.3333, 0.1667, 0.4258], ["C", 0.5, 0.5, 0.4258], ["C", 0.6667, 0.8333, 0.4258], ["C", 0.5, 1.0, 0.4258], ["C", 0.6667, 0.3333, 0.4258], ["C", 0.8333, 0.6667, 0.4258], ["C", 0.8333, 0.1667, 0.4258], ["Si", 1.0, 0.5, 0.3839], ["Si", 0.1667, 0.8333, 0.3839], ["Si", 0.0, 0.0, 0.3839], ["Si", 0.1667, 0.3333, 0.3839], ["Si", 0.3333, 0.6667, 0.3839], ["Si", 0.3333, 0.1667, 0.3839], ["Si", 0.5, 0.5, 0.3839], ["Si", 0.6667, 0.8333, 0.3839], ["Si", 0.5, 1.0, 0.3839], ["Si", 0.6667, 0.3333, 0.3839], ["Si", 0.8333, 0.6667, 0.3839], ["Si", 0.8333, 0.1667, 0.3839], ["C", 0.1667, 0.6667, 0.3699], ["C", 0.3333, 0.0, 0.3699], ["C", 0.1667, 0.1667, 0.3699], ["C", 0.3333, 0.5, 0.3699], ["C", 0.5, 0.8333, 0.3699], ["C", 0.5, 0.3333, 0.3699], ["C", 0.6667, 0.6667, 0.3699], ["C", 0.8333, 0.0, 0.3699], ["C", 0.6667, 0.1667, 0.3699], ["C", 0.8333, 0.5, 0.3699], ["C", 0.0, 0.8333, 0.3699], ["C", 0.0, 0.3333, 0.3699], ["H", 0.1667, 0.6667, 0.3462], ["H", 0.3333, 0.0, 0.3462], ["H", 0.1667, 0.1667, 0.3462], ["H", 0.3333, 0.5, 0.3462], ["H", 0.5, 0.8333, 0.3462], ["H", 0.5, 0.3333, 0.3462], ["H", 0.6667, 0.6667, 0.3462], ["H", 0.8333, 0.0, 0.3462], ["H", 0.6667, 0.1667, 0.3462], ["H", 0.8333, 0.5, 0.3462], ["H", 0.0, 0.8333, 0.3462], ["H", 0.0, 0.3333, 0.3462], ["Si", 0.0039, 0.4995, 0.9992], ["Si", 0.1653, 0.8381, 0.9992], ["Si", 0.9897, 0.9923, 0.0007], ["Si", 0.1703, 0.3282, 0.9996], ["Si", 0.3317, 0.6639, 0.9991], ["Si", 0.3331, 0.1662, 0.0007], ["Si", 0.5049, 0.5093, 0.9992], ["Si", 0.6651, 0.8407, 0.0003], ["Si", 0.4962, 0.9971, 0.9995], ["Si", 0.6679, 0.3334, 0.9981], ["Si", 0.836, 0.6648, 0.0002], ["Si", 0.8412, 0.1711, 0.9997], ["C", 0.1667, 0.6694, 0.0127], ["C", 0.3335, 0.0007, 0.0139], ["C", 0.1633, 0.1603, 0.0138], ["C", 0.3342, 0.4991, 0.0132], ["C", 0.4962, 0.8317, 0.0139], ["C", 0.502, 0.3368, 0.0125], ["C", 0.6712, 0.673, 0.0132], ["C", 0.8318, 0.0026, 0.0148], ["C", 0.6675, 0.1663, 0.012], ["C", 0.8345, 0.4972, 0.013], ["C", 0.9989, 0.8315, 0.0143], ["C", 0.0061, 0.3357, 0.0137], ["Si", 0.1665, 0.6673, 0.0551], ["Si", 0.3332, 0.9997, 0.0557], ["Si", 0.1656, 0.1651, 0.0557], ["Si", 0.3333, 0.4998, 0.0553], ["Si", 0.499, 0.8329, 0.0556], ["Si", 0.5007, 0.3342, 0.0551], ["Si", 0.6676, 0.6681, 0.0554], ["Si", 0.833, 0.0005, 0.056], ["Si", 0.6667, 0.1665, 0.055], ["Si", 0.8334, 0.4991, 0.0553], ["Si", 1.0, 0.8329, 0.0559], ["Si", 0.0013, 0.3339, 0.0555], ["C", 0.1667, 0.5, 0.0696], ["C", 0.3333, 0.8333, 0.0696], ["C", 0.1667, 1.0, 0.0696], ["C", 0.3333, 0.3333, 0.0696], ["C", 0.5, 0.6667, 0.0696], ["C", 0.5, 0.1667, 0.0696], ["C", 0.6667, 0.5, 0.0696], ["C", 0.8333, 0.8333, 0.0696], ["C", 0.6667, 1.0, 0.0696], ["C", 0.8333, 0.3333, 0.0696], ["C", 0.0, 0.6667, 0.0696], ["C", 0.0, 0.1667, 0.0696], ["Si", 0.1667, 0.5, 0.1115], ["Si", 0.3333, 0.8333, 0.1115], ["Si", 0.1667, 1.0, 0.1115], ["Si", 0.3333, 0.3333, 0.1115], ["Si", 0.5, 0.6667, 0.1115], ["Si", 0.5, 0.1667, 0.1115], ["Si", 0.6667, 0.5, 0.1115], ["Si", 0.8333, 0.8333, 0.1115], ["Si", 0.6667, 1.0, 0.1115], ["Si", 0.8333, 0.3333, 0.1115], ["Si", 0.0, 0.6667, 0.1115], ["Si", 0.0, 0.1667, 0.1115], ["C", 0.1667, 0.6667, 0.1255], ["C", 0.3333, 0.0, 0.1255], ["C", 0.1667, 0.1667, 0.1255], ["C", 0.3333, 0.5, 0.1255], ["C", 0.5, 0.8333, 0.1255], ["C", 0.5, 0.3333, 0.1255], ["C", 0.6667, 0.6667, 0.1255], ["C", 0.8333, 0.0, 0.1255], ["C", 0.6667, 0.1667, 0.1255], ["C", 0.8333, 0.5, 0.1255], ["C", 0.0, 0.8333, 0.1255], ["C", 0.0, 0.3333, 0.1255], ["Si", 0.1667, 0.6667, 0.1673], ["Si", 0.3333, 0.0, 0.1673], ["Si", 0.1667, 0.1667, 0.1673], ["Si", 0.3333, 0.5, 0.1673], ["Si", 0.5, 0.8333, 0.1673], ["Si", 0.5, 0.3333, 0.1673], ["Si", 0.6667, 0.6667, 0.1673], ["Si", 0.8333, 0.0, 0.1673], ["Si", 0.6667, 0.1667, 0.1673], ["Si", 0.8333, 0.5, 0.1673], ["Si", 0.0, 0.8333, 0.1673], ["Si", 0.0, 0.3333, 0.1673], ["C", 1.0, 0.5, 0.1811], ["C", 0.1667, 0.8333, 0.1811], ["C", 0.0, 0.0, 0.1811], ["C", 0.1667, 0.3333, 0.1811], ["C", 0.3333, 0.6667, 0.1811], ["C", 0.3333, 0.1667, 0.1811], ["C", 0.5, 0.5, 0.1811], ["C", 0.6667, 0.8333, 0.1811], ["C", 0.5, 1.0, 0.1811], ["C", 0.6667, 0.3333, 0.1811], ["C", 0.8333, 0.6667, 0.1811], ["C", 0.8333, 0.1667, 0.1811], ["Si", 1.0, 0.5, 0.2231], ["Si", 0.1667, 0.8333, 0.2231], ["Si", 0.0, 0.0, 0.2231], ["Si", 0.1667, 0.3333, 0.2231], ["Si", 0.3333, 0.6667, 0.2231], ["Si", 0.3333, 0.1667, 0.2231], ["Si", 0.5, 0.5, 0.2231], ["Si", 0.6667, 0.8333, 0.2231], ["Si", 0.5, 1.0, 0.2231], ["Si", 0.6667, 0.3333, 0.2231], ["Si", 0.8333, 0.6667, 0.2231], ["Si", 0.8333, 0.1667, 0.2231], ["C", 0.1667, 0.6667, 0.237], ["C", 0.3333, 0.0, 0.237], ["C", 0.1667, 0.1667, 0.237], ["C", 0.3333, 0.5, 0.237], ["C", 0.5, 0.8333, 0.237], ["C", 0.5, 0.3333, 0.237], ["C", 0.6667, 0.6667, 0.237], ["C", 0.8333, 0.0, 0.237], ["C", 0.6667, 0.1667, 0.237], ["C", 0.8333, 0.5, 0.237], ["C", 0.0, 0.8333, 0.237], ["C", 0.0, 0.3333, 0.237], ["H", 0.1667, 0.6667, 0.2607], ["H", 0.3333, 0.0, 0.2607], ["H", 0.1667, 0.1667, 0.2607], ["H", 0.3333, 0.5, 0.2607], ["H", 0.5, 0.8333, 0.2607], ["H", 0.5, 0.3333, 0.2607], ["H", 0.6667, 0.6667, 0.2607], ["H", 0.8333, 0.0, 0.2607], ["H", 0.6667, 0.1667, 0.2607], ["H", 0.8333, 0.5, 0.2607], ["H", 0.0, 0.8333, 0.2607], ["H", 0.0, 0.3333, 0.2607], ["O", 0.4534, 0.3315, 0.8453], ["O", 0.3244, 0.6585, 0.9629], ["O", 0.452, 0.4864, 0.7117], ["Y", 0.2772, 0.286, 0.7351], ["O", 0.954, 0.8371, 0.9048], ["O", 0.5896, 0.6598, 0.7665], ["O", 0.8895, 0.874, 0.7031], ["O", 0.167, 0.8575, 0.9623], ["O", 0.6918, 0.7568, 0.8551], ["O", 0.27, 0.4577, 0.896], ["Y", 0.4144, 0.4566, 0.8016], ["Y", 0.6481, 0.5166, 0.7427], ["O", 0.3331, 0.6636, 0.6425], ["O", 0.7072, 0.5128, 0.6967], ["Y", 0.9105, 0.9829, 0.8765], ["O", 0.0555, 0.3943, 0.8484], ["Dy", 0.7583, 0.0973, 0.7987], ["Dy", 0.5189, 0.2867, 0.6766], ["O", 0.3308, 0.1676, 0.6454], ["O", 0.4716, 0.3164, 0.7655], ["O", 0.5431, 0.7965, 0.6966], ["O", 0.8454, 0.5144, 0.7561], ["Dy", 0.5558, 0.2455, 0.8067], ["O", 0.0572, 0.1643, 0.9039], ["Y", 0.1229, 1.0, 0.6779], ["Y", 0.7251, 0.7743, 0.8058], ["O", 0.8401, 0.3046, 0.9097], ["O", 0.6723, 0.5288, 0.9102], ["O", 0.1108, 0.2145, 0.7024], ["Y", 0.6808, 0.0625, 0.9356], ["O", 0.1761, 0.3088, 0.9634], ["O", 0.4533, 0.9385, 0.8983], ["Y", 0.0934, 0.6193, 0.7362], ["O", 0.583, 0.1297, 0.8475], ["O", 0.3324, 0.1667, 0.9642], ["Y", 0.7034, 0.7204, 0.676], ["O", 0.9528, 0.7893, 0.8185], ["O", 0.1052, 0.6465, 0.9024], ["Y", 0.8903, 0.5629, 0.8039], ["O", 0.6081, 0.135, 0.7704], ["Dy", 0.2982, 0.8008, 0.9359], ["O", 0.8739, 0.9748, 0.7852], ["Y", 0.337, 0.499, 0.6706], ["O", 0.3423, 0.1863, 0.9019], ["Y", 0.3327, 0.8023, 0.8024], ["Y", 0.0946, 0.3932, 0.7985], ["Dy", 0.9377, 0.0438, 0.7359], ["O", 0.1375, 0.0198, 0.8568], ["O", 0.3257, 0.1356, 0.7072], ["Y", 0.6574, 0.0135, 0.6747], ["O", 0.7208, 0.9267, 0.9041], ["O", 0.3354, 0.0266, 0.8001], ["Dy", 0.7462, 0.7562, 0.9364], ["O", 0.841, 0.6575, 0.9637], ["O", 0.8267, 0.1612, 0.6433], ["Y", 0.0377, 0.7639, 0.8669], ["O", 0.0005, 0.0079, 0.6429], ["O", 0.1559, 0.8299, 0.6444], ["O", 0.1463, 0.0713, 0.7561], ["O", 0.5805, 0.152, 0.7068], ["Dy", 0.8307, 0.3014, 0.8608], ["Dy", 0.9178, 0.5826, 0.6735], ["Dy", 0.1396, 0.0522, 0.9359], ["O", 0.1102, 0.6102, 0.7893], ["Y", 0.3984, 0.0561, 0.7451], ["O", 0.6607, 0.5259, 0.8096], ["O", 0.1954, 0.2607, 0.8155], ["O", 0.8562, 0.5364, 0.8578], ["O", 0.8318, 0.679, 0.6429], ["Dy", 0.4308, 0.6736, 0.7361], ["O", 0.9471, 0.4374, 0.7057], ["Dy", 0.1173, 0.0251, 0.8033], ["O", 0.1679, 0.3388, 0.6432], ["Dy", 0.7803, 0.273, 0.7348], ["O", 0.4792, 0.9835, 0.6452], ["O", 0.2471, 0.5955, 0.7036], ["Y", 0.3, 0.794, 0.6737], ["O", 0.8035, 0.3274, 0.8118], ["Y", 0.3741, 0.0542, 0.8678], ["O", 0.4853, 0.9867, 0.9628], ["O", 0.6707, 0.8478, 0.6428], ["Dy", 0.2364, 0.2721, 0.8679], ["Dy", 0.6506, 0.5352, 0.8622], ["O", 0.6688, 0.3389, 0.9608], ["O", 0.2578, 0.811, 0.8495], ["Y", 0.2242, 0.5869, 0.8668], ["Y", 0.4897, 0.3505, 0.9374], ["O", 0.8269, 0.1304, 0.7075], ["O", 0.007, 0.4895, 0.6438], ["O", 0.6636, 0.8615, 0.9641], ["O", 0.523, 0.5308, 0.9631], ["O", 0.0083, 0.4938, 0.9624], ["O", 0.1062, 0.7638, 0.7012], ["O", 0.6826, 0.338, 0.6443], ["O", 0.2754, 0.4623, 0.7649], ["O", 0.8603, 0.1817, 0.9636], ["Y", 0.5924, 0.9127, 0.8621], ["Y", 0.0735, 0.3604, 0.9304], ["O", 0.5132, 0.5078, 0.6451], ["O", 0.9619, 0.9669, 0.9647], ["O", 0.8146, 0.0843, 0.8476], ["O", 0.9315, 0.2412, 0.7655], ["Y", 0.8668, 0.514, 0.9306], ["Dy", 0.99, 0.2964, 0.6752], ["O", 0.3392, 0.59, 0.825], ["O", 0.5731, 0.879, 0.8119], ["O", 0.3364, 0.8157, 0.7515]]}, "definitions": "The barrier for holes is the channel's valence edge less the insulator's, and that for electrons is the insulator's conduction edge less the channel's. By our own rule, the glass's valence edge passes over one filled level for every 20 anions, which in oxides usually puts it 0.2 to 0.7 eV under the highest, and with nitrogen can put it further. Its conduction edge passes over up to as many empty levels that are spread over fewer than ten atoms.", "notes_on_the_results": {"caveats": ["Half or more of this design's stacks partly crystallised, so its mean barriers aren't those of a wholly amorphous insulator."]}, "run_times": ["r²SCAN and HSE06 on the channel's crystal in our DFT code (8 atoms): 8 s on 16 vCPUs (Intel Xeon).", "melt, quench and vibrations of the glass with PET-MAD, 6 runs (100 atoms): 1,323 to 1,391 s each on 4 vCPUs (AMD EPYC, Intel Xeon).", "r²SCAN relaxation of the glass in our DFT code, 6 runs (100 atoms): 88 to 778 s each on 16 vCPUs (AMD EPYC, Intel Xeon).", "levels of the glass in our DFT code, once with HSE06 and twice with dielectric-dependent PBE0, 6 runs (100 atoms): 237 to 447 s each on 16 vCPUs (AMD EPYC, Intel Xeon).", "melt and quench of the insulator on the channel with PET-MAD, 10 runs (275 atoms): 742 to 2,177 s each on 16 vCPUs (AMD EPYC, Intel Xeon).", "r²SCAN relaxation of the stack in our DFT code, 10 runs (371 atoms): 262 to 1,004 s each on 16 vCPUs (AMD EPYC, Intel Xeon)."]}